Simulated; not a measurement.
{"step": "MoF* + H* → Mo* + HF*", "face": "tetragonal MoSi₂(110)", "about": "Part of a network of reactions for the thermal atomic layer deposition of MoSi2 on itself. The slab was cut from the crystal at rev-vdW-DF2's lattice (a = 3.215, c = 7.867 Å), and is 6.8 Å thick, with its lowest 50% of atoms held and Mo and Si outermost. In rev-vdW-DF2 its surface energy is 8% above that of the lowest face that was tried, (112), at chemical potentials midway between those of the film's equilibria with its two neighbouring solids. In rev-vdW-DF2's tests of this slab with Cl, CO and an adatom, a finer k-mesh than the energies' moved an energy of adsorption by up to 0.005 eV (0.2%), a wider cell (where the site was the same) by 0.007 eV (0.3%), and more held layers by 0.04 eV (2.1%), where the percentages are of those energies' mean size. The film is taken to be this form of the crystal, though it may grow in another, or be amorphous.", "method": "Plane-wave PAW DFT in our DFT code. rev-vdW-DF2 made the structures and vibrations, from starts that learned potentials proposed, and r²SCAN+rVV10, optB88-vdW and RPBE are single points on those structures. optB88-vdW is close kin to rev-vdW-DF2, so their agreement shows little, and RPBE has no dispersion, so it binds large fragments too weakly. A star marks what is adsorbed. Each fragment is alone in its cell on a clean face, where a film that grows is crowded and rough. Energies are electronic, with no zero-point energy unless they say so. The slab is Mo28Si56, with its lowest 42 atoms held, in a cell of 1.25 nm² by 22.5 Å, with a dipole correction. Its k-mesh is 2×2 shifted for structures and 3×3 for energies, which are extrapolated from a Gaussian smearing of 0.2 eV. Each energy had a search for lower electronic states. rev-vdW-DF2's also tested for a magnet, and the other methods have spin only where it found one. Wavenumbers are with the slab held still, so by the reduced mass the stretch of a bond to one of its atoms is too low, by up to about half where that atom is much the lighter. Reactants and products are each at their lowest found, and apart, from runs that aren't among those timed here. Atoms count as bonded within 1.22 times the sum of their covalent radii plus 0.1 Å, and hollows of different stacking aren't told apart.", "search": "The learned potential PET-MAD began 18 scans and 40 guesses with the bonds half made, and refined the lowest, which it also tried at 24 other places. Another learned potential climbed from 32 copies of the lowest tops. DFT tried 2 of the lowest paths, and a lower one may exist. Moves between sites and conformers are taken to be faster than the step. One calculator jumped between all these structures, which is the likely cause of any warning on its trajectory's energy.", "known_errors": ["Against 15 barriers of small molecules on Ru, Rh, Ir and NiAl, derived from measurements (three are those of functionals that match molecular beams, one of them RPBE), the mean absolute error was 0.41 eV (46% of the mean size) in rev-vdW-DF2, 0.50 (55%) in r²SCAN+rVV10, 0.35 (39%) in optB88-vdW and 0.16 (18%) in RPBE. On average rev-vdW-DF2 put the 7 from the gas 0.56 eV (77%) too low, the 5 splittings on the surface 0.29 eV (31%) too low and the 3 recombinations 0.28 eV (22%) too high. In rev-vdW-DF2, 29 differences between them of over 0.2 eV (0.87 on average) were 58% off, and 86% had the right sign. So rev-vdW-DF2 missed our pass mark (0.2 eV and 25%, with differences under 50% off and 85% right in sign). RPBE met it. Trends between faces are barely tested. No measured case had a halogen, a precursor or a large ligand, or was on Mo or a silicide.", "In all 26 whole reactions that were checked against tabulated enthalpies (of metal halides, carbonyls and RuO₄), all four methods put the way from the gaseous precursor to the film too far uphill, by a mean 1.6 to 1.9 eV a molecule (47% to 57% of the mean size). Their spread doesn't show this error, and how it's shared among the steps is unknown.", "A random 162 steps were searched again on PET-MAD alone, about three times as hard and from another seed. In rev-vdW-DF2 its top was over 0.1 eV lower (about 14% of a typical barrier) in 24, and that much higher in 11. Only 10 of the lower ones were converged saddles that lead to the products, and those were at most 0.5 eV lower.", "As a test of the program alone, VASP made r²SCAN+rVV10 single points on the same structures for 1099 steps of smaller fragments without spin. Its barriers differed from our DFT code's by a mean 0.004 eV (0.6% of their mean size), and by at most 0.03."], "outcome": "The top is a saddle that was converged on DFT's forces, with a negative curvature along its mode. DFT relaxations from its two sides gave the structures before and after it. Those could stop at 0.05 eV/Å, so either may be a shelf and no true minimum. It's the highest point of a path of several stages, not all of which DFT followed.", "top_above_the_reactants_eV": {"rev-vdW-DF2": 1.81, "r²SCAN+rVV10": 1.9, "optB88-vdW": 1.87, "RPBE": 1.69, "range": "0.21 eV, 12% of their mean size (0.09 eV without RPBE)"}, "reaction_energy_eV": {"rev-vdW-DF2": 1.73, "r²SCAN+rVV10": 1.77, "optB88-vdW": 1.79, "RPBE": 1.76, "range": "0.06 eV, 3% of their mean size (0.06 eV without RPBE)", "signs": "agree"}, "rates": {"about": "By transition-state theory, at kT/h over the highest in free energy of the top and the two sides, with no tunnelling, diffusion or count of equivalent paths. Where two fragments meet, a constant is per site, and is to be multiplied by both coverages. The adsorbate's atoms vibrate harmonically on a rigid slab, with imaginary modes and those under 50 cm⁻¹ raised to that, which understates the entropy of what is loosely bound.", "°C": [200, 300, 400], "forward": {"rev-vdW-DF2_zero_point_change_to_the_top_eV": 0.08, "rev-vdW-DF2_prefactor_over_the_top_at_300_°C_per_s": "1.1e+13", "log10_rate_constant_per_s": {"rev-vdW-DF2": [-7.2, -3.6, -1.1], "r²SCAN+rVV10": [-8.1, -4.4, -1.8], "optB88-vdW": [-7.7, -4.1, -1.5], "RPBE": [-6.5, -2.9, -0.4], "range": [1.6, 1.5, 1.4], "range_without_RPBE": [0.9, 0.8, 0.7]}}, "backward": {"rev-vdW-DF2_zero_point_change_to_the_top_eV": -0.01, "rev-vdW-DF2_prefactor_over_the_top_at_300_°C_per_s": "5.8e+12", "log10_rate_constant_per_s": {"rev-vdW-DF2": [12.0, 12.2, 12.3], "r²SCAN+rVV10": [11.5, 11.7, 11.9], "optB88-vdW": [12.1, 12.2, 12.3], "RPBE": [13.0, 13.1, 13.1], "range": [1.5, 1.4, 1.2], "range_without_RPBE": [0.6, 0.5, 0.4]}}}, "in_rev-vdW-DF2": {"apart": {"MoF*": "Mo to 2 Mo and 2 Si", "H*": "H to 1 Mo", "Mo*": "Mo to 2 Mo and 2 Si", "HF*": "F to 1 Mo"}, "along_the_path": {"before": {"eV_against_the_top_on_the_structures_mesh": -0.48, "parting_Mo1–F2_Å": 2.26, "forming_F2–H3_Å": 1.01, "bonded": "Mo to 2 Mo and 2 Si"}, "top": {"eV_against_the_top_on_the_structures_mesh": 0.0, "parting_Mo1–F2_Å": 4.71, "forming_F2–H3_Å": 0.95, "bonded": "Mo to 2 Mo and 2 Si"}, "after": {"eV_against_the_top_on_the_structures_mesh": -0.07, "parting_Mo1–F2_Å": 5.48, "forming_F2–H3_Å": 0.96, "bonded": "Mo to 2 Mo and 2 Si; F to 1 Mo"}}, "at_the_top": {"bonds_to_the_slab_Å": {"Mo1–Si(s)": [2.33, 2.36], "Mo1–Mo(s)": [2.38, 3.36]}, "own_bonds_Å": {"F2–H3": 0.95}, "bader_charge_e": -0.17, "bader_charges_e": {"Mo1": -0.06, "F2": -0.73, "H3": 0.63}, "work_function_eV": {"clean": 4.45, "with_it": 4.58}, "d_band_centre_of_the_bonded_atoms_when_clean_eV": -0.11, "largest_move_of_a_slab_atom_Å": 0.28, "wavenumbers_cm-1": "24i 40 98 120 154 237 339 366 3435", "structure_Å": "Mo1 0.00 0.00 1.68; F2 -2.07 -3.98 3.11; H3 -2.06 -3.65 2.22; Si(s) 0.25 1.58 -0.02; Si(s) 1.21 -1.36 0.17; Mo(s) -1.47 -0.67 -0.07; Mo(s) 2.74 0.83 -0.08"}}, "notes": ["In RPBE the top lies below the reactants or the products, so the barrier is only the rise to the higher of those."], "run_times": ["a search for a fragment's poses with the learned potential PET-MAD (86 atoms): 173 s on 16 vCPUs (AMD EPYC).", "a search for a step's saddles with the learned potential PET-MAD (87 atoms): 2,233 s on 16 vCPUs (AMD EPYC).", "rev-vdW-DF2 search for a saddle and its ends in our DFT code, with the learned potential PET-MAD choosing the steps (87 atoms): 1,126 s on 16 vCPUs (Intel Xeon).", "rev-vdW-DF2 relaxation of a slab in our DFT code (84 atoms): 23 s on 16 vCPUs (AMD EPYC).", "rev-vdW-DF2 single point on a slab in our DFT code, with a search for lower electronic states, 3 runs (84 to 87 atoms): 35 to 391 s each on 16 vCPUs (AMD EPYC, Intel Xeon).", "r²SCAN+rVV10 single point on a slab in our DFT code, with a search for lower electronic states, 2 runs (84 to 87 atoms): 188 to 251 s each on 16 vCPUs (Intel Xeon).", "optB88-vdW single point on a slab in our DFT code, with a search for lower electronic states, 2 runs (84 to 87 atoms): 51 to 63 s each on 16 vCPUs (Intel Xeon).", "RPBE single point on a slab in our DFT code, with a search for lower electronic states, 2 runs (84 to 87 atoms): 29 to 101 s each on 16 vCPUs (AMD EPYC, Intel Xeon).", "searches for saddles and their ends with a learned potential, and not DFT (87 atoms): 48 s on one shared H100.", "rev-vdW-DF2 force constants of an adsorbate by finite differences in our DFT code (87 atoms): 765 s on 16 vCPUs (Intel Xeon)."]}